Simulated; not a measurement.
{"formula": "ZrCl2", "space_group": "R3m", "property": "relaxed structure and ground state", "method": {"name": "PBE", "program": "dft", "in_general": "The crystal is relaxed with density functional theory in a plane-wave PAW code, using PBE, a GGA functional, with spin. DFT starts from a learned potential's guess (PET-MAD or PET-OMat) where that lies near the starting structure, and from the starting structure too where the guess goes far. A few collinear magnetic orders are tried wherever a moment survives, and the relaxation keeps the starting symmetry unless such an order lowers it. All this is at 0 K, for perfectly ordered crystals, without zero-point energy, spin–orbit coupling, a Hubbard U or long-range dispersion forces."}, "values": {"volume_Å3_per_atom": 25.31, "density_g_per_cm3": 3.55, "formation_energy_eV_per_atom": -1.717, "band_gap_eV": 0.9, "least_direct_gap_eV": 1.53, "magnetic_order": "none"}, "structure": {"cell": {"a": 3.413, "c": 22.576}, "sites": [["Zr", "3a", 0, 0, 0], ["Cl", "3a", 0, 0, 0.2575], ["Cl", "3a", 0, 0, 0.4092]], "relaxed_in": "PBE", "starting_structure": "a measured one from the Crystallography Open Database", "before_relaxation": {"space_group": "R3m", "cell": {"a": 3.382, "c": 19.38}, "sites": [["Zr", "3a", 0, 0, 0], ["Cl", "3a", 0, 0, 0.246], ["Cl", "3a", 0, 0, 0.421]]}}, "measured": ["Measured at an unlisted temperature: a = 3.382 Å and c = 19.380 Å (Vestnik Moskovskogo Universiteta, Khimiya 14, 67, 1973; COD 1530902). The relaxed volume is 18.6% larger. In the measured cell, the relaxed fractional coordinates put every atom within 0.23 Å of its measured place."], "notes_on_the_results": {"notes": ["Relaxed ZrCl₂: space group R3m, 3 atoms in the primitive cell, 25.31 Å³ per atom, 3.55 g/cm³", "Neighbours: Zr has 6 Cl at 2.61 Å and 6 Zr at 3.41 Å [ZrCl₆ trigonal prism]. Cl1 has 3 Zr at 2.61 Å. Cl2 has 3 Zr at 2.61 Å.", "The strongest bonds, judged by their lengths, form layers, and the shortest contact between those is Cl–Cl at 4.55 Å.", "Formation energy: −1.717 eV per atom, from hcp Zr (space group P6_3/mmc) and Cl₂ molecules.", "Magnetism: no moments. No lower state came from starting with parallel or opposed spins.", "Band gap (PBE): 0.90 eV, indirect, from a point near k = (0.33, 0.33, 0) to a point near k = (0.11, 0.11, 0). The least direct gap is 1.53 eV, at a point near k = (0.1, 0.1, 0). Here k is in the reciprocal axes of the conventional cell."]}, "run_times": {"this_calculation": ["PBE single point, 3 runs: from 2 s (3 atoms, 100 k-points, light settings) to 9 s (3 atoms, 196 k-points, spin-polarised) on 4 vCPUs (Intel Xeon), summing to 18 s.", "PBE relaxation, 3 runs (3 atoms): from 6 s (121 k-points, 7 steps) to 28 s (196 k-points, 13 steps) on 4 vCPUs (Intel Xeon), summing to 43 s.", "PBE single point with band energies, 2 runs (3 atoms, 432 k-points): 6 s (bands at 45 k-points) and 7 s (bands at 182 k-points) on 4 vCPUs (Intel Xeon).", "Together these used 4.9 vCPU-minutes."]}}